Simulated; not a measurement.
{"formula": "Ta2Rh6B", "space_group": "Fm-3m", "property": "optical response and colour of a metal", "method": {"name": "r²SCAN", "program": "dft", "known_error": "In our tests on 21 metals, its reflectance near 633 nm missed the measured one by 4 percentage points in the median, but by 19 to 28 in copper, TiN and AuAl₂, and in an earlier test by 38 in VN."}, "notes": ["The spectrum is that of independent particles, without local fields or spin–orbit coupling. The free electrons' damping isn't calculated, but taken as 0.1 eV. The transitions between bands are smeared by 0.1 eV, and their lifetimes, which would smooth peaks and dips, are left out.", "A reflectance is a flat surface's at normal incidence, and the colour is that of its mirror reflection in daylight. They and ε are means over polarisations. The film is free-standing and has that mean ε, and the sunlight is AM1.5G. The sphere is far smaller than the wavelength, and a value for a range is a mean over photon energy.", "The lowest plasmon is taken as the first energy at which ε₁ rises through zero with an ε₂ under 2, or under 5 if that zero is sharp. The strongest peak of energy loss can lie far higher. Over 8 eV ε₁ often grazes zero, so the plasmon can be many eV wide, and another zero could have counted. Its energy hasn't been tested against measurement."], "values": {"unscreened_plasma_energy_of_free_electrons_eV": 3.27, "lowest_plasmon_eV": 11.13, "interband_onset_eV": null, "reflectance_percent": {"450 nm": 60, "550 nm": 58, "633 nm": 51, "650 nm": 50}, "permittivity_at_633_nm": {"ε1": 24, "ε2": 20}, "interband_ε2": {"0.5 eV": 33, "0.75 eV": 44, "1 eV": 43, "1.25 eV": 26, "1.5 eV": 18, "2 eV": 20, "3 eV": 41, "5 eV": 9.2}, "colour_CIELAB": {"L*": 80, "a*": -3, "b*": -4, "C*": 5}, "sunlight_absorbed_by_an_opaque_piece_percent": 44, "daylight_through_a_10_nm_film_percent": 12, "absorption_of_a_small_sphere_in_water_um2_per_um3": {"400 to 700 nm": 5.3, "700 to 1350 nm": 3.9}, "mean_interband_ε2_from_800_to_2500_nm": 34}, "structure": {"cell": {"a": 7.904}, "sites": [["Ta", "8c", 0.25, 0.25, 0.25], ["Rh", "24e", 0.2568, 0, 0], ["B", "4a", 0, 0, 0]], "relaxed_in": "r²SCAN", "starting_structure": "a calculated one, made by putting other elements into a structure from the Materials Project or the Crystallography Open Database and relaxing it with the learned potential PET-OMat"}, "ground_state": {"method": "r²SCAN", "program": "dft", "energy_above_hull_meV_per_atom": 3, "magnetic_order": "none"}, "notes_on_the_results": {"notes": ["The mean ε₁ first rises through zero at 0.40 eV, but with an ε₂ of 44 that is too damped to count as a plasmon. The lowest zero that is sharp, or has little loss, is the plasmon at 11.13 eV.", "Up to 8 eV, the mean ε₂ of the transitions between bands has local peaks of 51 at 0.9 eV and 42 at 3.1 eV. It is already over 1 at 0.3 eV, the lowest energy that is looked at, so no onset is given. A clear window, in which it stays under 1 just above the plasmon, is looked for only where the plasmon lies under 5 eV.", "Between 0.5 and 5 eV, a small sphere of it in water absorbs with its most prominent peak at 1.33 eV, where its cross-section for each volume is 5.3 μm² per μm³ and ε is 7.3 + 21i. By 5 eV that cross-section has risen further, to 48. The sphere's plasmon needs ε₁ near −3.5 and a small ε₂."]}, "run_times": {"this_property": ["r²SCAN single point with independent-particle optics (9 atoms, 8×8×8 k-mesh, 145 bands, k·p interpolation between the k-points): 60 s on 4 vCPUs (AMD EPYC)."]}}